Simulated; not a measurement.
{"formula": "YCuIn", "space_group": "P-62m", "property": "surface energy and work function", "of": {"face": "(0 0 0 1)", "terminations": ["Cu2In3, with Y3Cu at 1.94 Å beneath it as cut", "Y3Cu, with Cu2In3 at 1.94 Å beneath it as cut"]}, "method": {"name": "r²SCAN on a slab", "program": "dft", "known_error": "In our r²SCAN tests, work functions were 0.2 eV too low on average and up to 0.7 (37 faces of 16 crystals), and five elements' mean surface energies within 21% of measurement; compounds' are untested."}, "notes": ["The surface stress is rough: in our test on one face of a metal, it went from 0.8 to 1.9 N/m with the mesh and the thickness.", "The cut breaks 18.5 Y–In (3.17 to 3.31 Å), 12.4 Y–Cu (2.98 Å) and 6.2 Cu–In (2.72 Å) bonds per nm², for the two new faces together.", "The slab's two sides differ, so its energy and stress are their means, and any pair of numbers is in the order of the terminations.", "The slab is bare and stoichiometric. A learned potential (PET-OMat) chose its cut and starting positions, from which r²SCAN relaxed it, with its middle held. A reconstruction may have been missed, and no other thickness was tried."], "values": {"mean_surface_energy_J_per_m2": 1.34, "work_function_eV": [4.33, 3.15], "mean_tensile_surface_stress_averaged_over_directions_N_per_m": 1.2, "outer_atoms_move_out_from_slab_middle_A": [{"Cu": -0.11, "In": 0.03}, {"Y": -0.07, "Cu": -0.07}]}, "structure": {"cell": {"a": 7.488, "c": 3.878}, "sites": [["Y", "3f", 0.4096, 0, 0], ["Cu", "1a", 0, 0, 0], ["Cu", "2d", "1/3", "2/3", 0.5], ["In", "3g", 0.7449, 0, 0.5]], "relaxed_in": "r²SCAN", "starting_structure": "a calculated one from the Materials Project", "slab": {"atoms": 27, "thickness_A": 11.6, "surface_cell": {"a": 7.49, "b": 7.49, "gamma": 120.0}}}, "ground_state": {"method": "r²SCAN", "program": "dft", "energy_above_hull_meV_per_atom": 0, "magnetic_order": "none"}, "run_times": {"this_property": ["The learned potential PET-OMat, first guess at the structure, which DFT may not use (9 atoms): 8 s on 4 vCPUs (Intel Xeon).", "The learned potential PET-OMat, screening and relaxations of candidate slabs, 3 runs (at most 112 atoms): from 24 s (1 face) to 2.5 min (10 faces) on 16 vCPUs, summing to 3.5 min.", "r²SCAN relaxation in a fixed cell (36 atoms, 25 k-points, cell with vacuum, 5 steps): 88 s on 16 vCPUs (Intel Xeon).", "r²SCAN single point, 4 runs: from 34 s (9 atoms, 1,088 k-points) to 3.1 min (36 atoms, 49 k-points, cell with vacuum) on 4 vCPUs, summing to 6.8 min.", "r²SCAN relaxation in a fixed cell, 3 runs (cell with vacuum): from 22 s (27 atoms, 25 k-points, 5 steps) to 59 s (36 atoms, 30 k-points, 4 steps) on 16 vCPUs (AMD EPYC), summing to 1.9 min.", "r²SCAN single point, 4 runs: from 24 s (27 atoms, 64 k-points, cell with vacuum) to 82 s (36 atoms, 56 k-points, cell with vacuum) on 16 vCPUs (AMD EPYC), summing to 3.2 min.", "Together these used 3.1 vCPU-hours.", "These runs were for 4 cuts of its faces together."]}}